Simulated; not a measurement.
{"formula": "Y3Pt2Ga7", "space_group": "Cmmm", "property": "plasma frequency and Fermi velocity", "method": {"name": "r²SCAN", "program": "The DFT code and BoltzTraP2 26.3.1", "known_error": "In our tests on 28 metals, its plasma frequencies missed the measured ones by 13% in the median and were mostly too high, most of all in the magnets Fe and FeSn, at 1.7 and 2.6 times the measured."}, "notes": ["BoltzTraP2 interpolated the bands from 422 irreducible k-points. The sums over the Fermi surface are at 300 K, without spin–orbit coupling. The plasma frequency is Drude's, unscreened. All electrons are taken to have one mean free path λ, which isn't calculated. Correlations that make electrons heavier are left out."], "values": {"plasma_frequency_eV": 4.38, "rms_fermi_velocity_1e5_m_per_s": 6.3, "resistivity_times_mean_free_path_1e-16_ohm_m2": 17.2, "lowest_plasma_frequency_eV": 2.57, "highest_plasma_frequency_eV": 5.07, "resistivity_times_mean_free_path_along_best_axis_1e-16_ohm_m2": 13.1, "resistivity_times_mean_free_path_along_worst_axis_1e-16_ohm_m2": 42.3}, "structure": {"cell": {"a": 4.205, "b": 26.31, "c": 4.204}, "sites": [["Y", "2a", 0, 0, 0], ["Y", "4j", 0, 0.3184, 0.5], ["Pt", "4i", 0, 0.1319, 0], ["Ga", "2c", 0.5, 0, 0.5], ["Ga", "4i", 0, 0.2251, 0], ["Ga", "4i", 0, 0.4187, 0], ["Ga", "4j", 0, 0.0813, 0.5]], "relaxed_in": "r²SCAN", "starting_structure": "a calculated one from the Alexandria database"}, "ground_state": {"method": "r²SCAN", "program": "dft", "energy_above_hull_meV_per_atom": 32, "magnetic_order": "none"}, "notes_on_the_results": {"notes": ["The plasma frequency is 5.07 eV along c, 5.02 along a and 2.57 along b, with a root mean square of 4.38. On their own k-mesh, these sums have 0.36 states per eV and atom at the Fermi level.", "The resistivity times λ is 13.1 × 10⁻¹⁶ Ω m² along a, 13.4 along c and 42.3 along b, with a harmonic mean of 17.2."]}, "run_times": {"this_property": ["r²SCAN single point with band energies, 5 runs (12 atoms, 196 k-points): from 7 s (bands at 75 k-points) to 29 s (bands at 320 k-points) on 16 vCPUs (AMD EPYC), summing to 1.7 min.", "BoltzTraP2, band interpolation and Boltzmann transport, 3 runs (12 atoms, 7 bands): from 4 s (75 irreducible k-points) to 5 s (422 irreducible k-points) on 4 vCPUs (AMD EPYC), summing to 13 s.", "Together these used 28 vCPU-minutes."]}}